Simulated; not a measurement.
{"formula": "CaMg(CO3)2", "space_group": "R-3", "property": "Seebeck coefficient against doping and temperature", "of": {"carriers": "holes"}, "method": {"name": "Boltzmann equation at a constant relaxation time, on HSE06's bands with spin–orbit coupling, as our own script fitted them to its levels and r²SCAN's", "program": "The DFT code and BoltzTraP2 26.3.1"}, "notes": ["BoltzTraP2 interpolated the bands from 334 k-points that symmetry leaves distinct, and misses further points near the edges by about 1 meV.", "Each mass is that of one parabolic band with as many holes and the same conductivity or Seebeck coefficient.", "While one sign of carrier conducts, the coefficient depends on how the relaxation time changes with energy, and not on its length. The second set of values has scattering in proportion to the density of states, which in doped crystals missed measurements by more, nearly always falling short, and sometimes had the wrong sign.", "Doping only moves the Fermi level in the static crystal's bands, which is crude at 10²¹ per cm³. Phonon drag and polarons are left out, and whether the crystal can be so doped or so heated isn't calculated.", "The remaining notes are on the crystal's structure and ground state.", "The gap in r²SCAN is typically 20 to 30% too narrow, by our tests."], "caution": "Some of these results are doubtful; see the notes after them.", "values": {"net_doping_per_cm3": [1e+18, 1e+19, 1e+20, 1e+21], "seebeck_coefficient_microvolt_per_K": {"300 K": [845, 646, 448, 247], "600 K": [881, 683, 484, 284], "900 K": [899, 701, 502, 303]}, "seebeck_coefficient_with_scattering_by_density_of_states_microvolt_per_K": {"300 K": [867, 668, 470, 269], "600 K": [891, 693, 494, 294], "900 K": [914, 715, 517, 317]}, "seebeck_coefficient_by_axis_microvolt_per_K": {"a": {"300 K": [845, 646, 448, 247], "600 K": [881, 682, 484, 284], "900 K": [899, 700, 502, 302]}, "c": {"300 K": [832, 634, 436, 238], "600 K": [917, 719, 521, 324], "900 K": [952, 756, 558, 360]}}, "conductivity_over_relaxation_time_1e18_per_ohm_m_s": {"300 K": [0.0053, 0.053, 0.53, 5.2], "600 K": [0.0047, 0.047, 0.47, 4.6], "900 K": [0.0041, 0.041, 0.41, 4.0]}, "conductivity_over_relaxation_time_by_axis_1e18_per_ohm_m_s": {"a": {"300 K": [0.0079, 0.079, 0.79, 7.8], "600 K": [0.0069, 0.069, 0.69, 6.8], "900 K": [0.0061, 0.061, 0.6, 6.0]}, "c": {"300 K": [0.00013, 0.0013, 0.013, 0.13], "600 K": [0.00013, 0.0013, 0.013, 0.13], "900 K": [0.00014, 0.0014, 0.014, 0.14]}}, "fermi_level_below_the_valence_band_top_eV": {"300 K": [-0.21, -0.15, -0.09, -0.03], "600 K": [-0.45, -0.33, -0.21, -0.09], "900 K": [-0.7, -0.52, -0.34, -0.16]}, "conductivity_mass_in_electron_masses": {"300 K": [5.3, 5.3, 5.3, 5.4], "600 K": [6.0, 6.0, 6.1, 6.1], "900 K": [6.9, 6.9, 6.9, 7.0]}, "seebeck_mass_in_electron_masses": {"300 K": [15, 15, 15, 14], "600 K": [10, 10, 10, 9.7], "900 K": [7.7, 7.7, 7.7, 7.5]}, "highest_power_factor_over_relaxation_time_1e10_W_per_m_K2_s": {"300 K": 32, "600 K": 37, "900 K": 37}, "doping_at_that_power_factor_per_cm3": {"300 K": 1e+21, "600 K": 1e+21, "900 K": 1e+21}, "seebeck_coefficient_at_that_power_factor_microvolt_per_K": {"300 K": 247, "600 K": 284, "900 K": 303}, "gap_of_these_bands_eV": 7.21}, "structure": {"cell": {"a": 4.81, "c": 15.937}, "sites": [["Ca", "3a", 0, 0, 0], ["Mg", "3b", 0, 0, 0.5], ["C", "6c", 0, 0, 0.2427], ["O", "18f", 0.0342, 0.2826, 0.2437]], "relaxed_in": "r²SCAN", "starting_structure": "a measured one from the Crystallography Open Database"}, "ground_state": {"method": "r²SCAN", "program": "dft", "energy_above_hull_meV_per_atom": 0, "magnetic_order": "none"}, "notes_on_the_results": {"notes": ["The holes are so heavy that they may hop rather than move in bands, which the calculation assumes.", "The bands are r²SCAN's, corrected by a fit to HSE06's own levels at 55 k-points. Near the edges the fit misses a point that is left out of it by about 2 meV, on average.", "The bands have a gap of 7.21 eV, against a gap of 5.88 eV in r²SCAN with spin–orbit coupling.", "Within 0.3 eV of their top, the valence bands have maxima at the zone-boundary point k = (0.5, 0, 0.5) (3 valleys) and at a point near k = (0.66, −0.32, 0.48) (2 valleys, 0.05 eV lower). Here k is in the reciprocal axes of the conventional cell. Valleys with a barrier of under 15 meV between them count as one.", "The values without an axis are for grains of all orientations side by side. It can conduct under 5% as well along c as it does at best, so the coefficient there is of little use.", "The highest power factor is sought among the dopings of 10¹⁷ to 10²¹ per cm³ that give the coefficient the carriers' own sign, and leave the Fermi level within 0.5 eV of the gap. At 300, 600 and 900 K it is still rising at one of those limits."], "on_the_method": {"known_error": "In our only tests with gaps over 1 eV in r²SCAN, on three oxides and TiCoSb, whose gaps reach 2.2 eV, it fell short of all 14 measured coefficients, typically by a third."}}, "run_times": {"this_property": ["r²SCAN+SOC single point with band energies, 5 runs (10 atoms, 98 k-points): from 6 s (bands at 14 k-points) to 20 s (bands at 140 k-points) on 16 vCPUs (AMD EPYC), summing to 58 s.", "Gaussian-process model of a hybrid's correction to the bands, 3 runs: 1 to 2 s each on 4 vCPUs (AMD EPYC), summing to 5 s.", "HSE06+SOC single point with band energies, 2 runs (10 atoms, 4×4×4 k-mesh, light settings): 45 s (bands at 18 k-points) and 52 s (bands at 23 k-points) on 16 vCPUs (AMD EPYC).", "BoltzTraP2, band interpolation and Boltzmann transport (10 atoms, 9 bands, 334 irreducible k-points): 6 s on 4 vCPUs (AMD EPYC).", "BoltzTraP2, band interpolation and search for valleys (10 atoms, 9 bands, 334 irreducible k-points): 3 s on 4 vCPUs (AMD EPYC).", "Together these used 42 vCPU-minutes."]}}